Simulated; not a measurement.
{"formula": "BaCo2S3", "space_group": "Cmcm", "property": "effective masses", "method": {"name": "r²SCAN without spin–orbit coupling or phonons, as the bare bands' conductivity masses, averaged over each edge's carriers at 300 K", "program": "The DFT code and BoltzTraP2 26.3.1", "known_error": "We have no test on magnets, whose masses depend strongly on the functional."}, "notes": ["A carrier's mass is the harmonic mean over directions.", "The distance to the next band is the least at one k-point, among the states within 0.1 eV of the edge.", "The masses are averaged over magnetic domains.", "Spin–orbit coupling splits a degenerate valence top, and can make the holes' density-of-states mass lighter.", "The moments are held in their order, which a real crystal may have lost at 300 K. Another order, even of nearly the same energy, can halve or double a heavy mass.", "The remaining notes are on the crystal's structure and ground state.", "r²SCAN's large moments can open a gap in a chalcogenide or pnictide of Fe, Co or Ni that is really a metal, as FeSe is, though a real gap may also be over twice as wide.", "r²SCAN can choose the wrong magnetic order, or give one to a crystal that really has none."], "caution": "Some of these results are doubtful; see the notes after them.", "values": {"electron_mass_mₑ": 1.2, "electron_masses_by_direction_mₑ": {"along a": 0.97, "along c": 0.98, "along b": 2.5}, "electron_density_of_states_mass_mₑ": 1.2, "effective_density_of_conduction_states_at_300_K_per_cm3": 3.4e+19, "distance_to_the_next_conduction_band_of_its_spin_eV": 0.0, "hole_mass_mₑ": 1.9, "hole_masses_by_direction_mₑ": {"along c": 0.88, "along b": 3.5, "along a": 5.2}, "hole_density_of_states_mass_mₑ": 3.5, "effective_density_of_valence_states_at_300_K_per_cm3": 1.7e+20, "distance_to_the_next_valence_band_of_its_spin_eV": 0.0}, "structure": {"cell": {"a": 8.892, "b": 11.063, "c": 5.395}, "sites": [["Ba", "4c", 0, 0.1873, 0.25], ["Co", "8e", 0.3411, 0, 0], ["S", "4c", 0, 0.6096, 0.25], ["S", "8g", 0.209, 0.8803, 0.25]], "relaxed_in": "r²SCAN", "starting_structure": "a calculated one from the Alexandria database"}, "ground_state": {"method": "r²SCAN", "program": "dft", "energy_above_hull_meV_per_atom": 55, "magnetic_order": "antiferromagnetic", "kind_of_order_is_decided_in_this_method": false}, "notes_on_the_results": {"notes": ["Two bands of one spin meet at the valence top.", "The gap of these bands, 0.28 eV, is well under HSE06's, 1.89, but HSE06 can overstate the gaps of such compounds, so either may be the nearer.", "The real crystal may be a metal, without these band edges.", "The magnetic cell is twice as large as the crystal's primitive cell. That folds the bands, so the next band can be the same one, brought from another wavevector.", "The remaining notes are on the crystal's structure and ground state.", "The magnetic order is undecided, since the runs disagree on how the lowest states rank.", "In its magnetic order, a distortion strains the crystal by up to 0.3% and shifts atoms by up to 0.05 Å, which is averaged out in the structure that is given."]}, "run_times": {"this_property": ["r²SCAN single point with band energies, 7 runs (24 atoms, 80 k-points, spin-polarised): from 23 s (bands at 1 k-point) to 1.8 min (bands at 258 k-points) on 16 vCPUs (AMD EPYC), summing to 8.4 min.", "BoltzTraP2, band interpolation and Boltzmann transport (24 atoms, 20 bands, 530 irreducible k-points): 23 s on 4 vCPUs (AMD EPYC).", "Together these used 2.3 vCPU-hours."]}}